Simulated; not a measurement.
{"formula": "PdAuSn6", "space_group": "C2/m", "property": "Bader charges", "method": {"name": "r²SCAN, with Bader's analysis of the density", "program": "our DFT code", "known_error": "In our tests on over 100 crystals, our DFT code's and VASP's mean charges of an element differed by 0.01 e in the median, and by about 0.3 e at most, in perchlorates, where our DFT code's match a calculation with all the electrons."}, "notes": ["Sites are numbered by element in the order of the structure's list, and are given only where an element's atoms differ by 0.05 e or more.", "A Bader charge is not an oxidation state: in a salt it's usually smaller, and in an alloy it also counts how the atoms share the space.", "Our own script averages the atoms' charges, and gives any maximum of the density on a bond between two like atoms of a non-metal or metalloid to those atoms.", "Electrons between the atoms, as in an electride, count as an atom's unless the density has a maximum there.", "The values leave out spin–orbit coupling.", "The remaining notes are on the crystal's structure and ground state.", "r²SCAN puts grey tin, the reference for Sn, about 0.1 eV per atom too far below white tin, the metal (against the real difference in Mehl et al., arXiv:2010.07168). So a metal's formation energy can be about 0.1 eV too high for each Sn atom, as our fit to measured intermetallics also finds, with a wide scatter. That changes its energy above the hull only where elemental Sn is a competing phase."], "values": {"mean_charges_e": {"Pd": -0.85, "Au": -1.0, "Sn": 0.31}, "charges_of_unlike_sites_e": {"Sn1": 0.28, "Sn2": 0.33, "Sn3": 0.31, "Sn4": 0.31}, "mean_basin_volumes_Å3": {"Pd": 22.4, "Au": 26.8, "Sn": 27.6}}, "structure": {"cell": {"a": 13.659, "b": 9.54, "c": 9.517, "beta": 135.61}, "sites": [["Pd", "4e", 0.25, 0.25, 0], ["Au", "4f", 0.25, 0.25, 0.5], ["Sn", "4i", 0.1578, 0, 0.9898], ["Sn", "4i", 0.1491, 0, 0.2945], ["Sn", "8j", 0.0028, 0.3437, 0.6584], ["Sn", "8j", 0.1562, 0.3457, 0.1488]], "relaxed_in": "r²SCAN", "starting_structure": "a calculated one from the Alexandria database"}, "ground_state": {"method": "r²SCAN", "program": "our DFT code", "energy_above_hull_meV_per_atom": 82, "magnetic_order": "none"}, "run_times": {"this_property": ["Our DFT code, r²SCAN single point with Bader charges (16 atoms, 6×6×6 k-mesh): 30 s on 16 vCPUs (Intel Xeon)."]}}